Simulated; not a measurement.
{"guest": "Nb", "face": "tetragonal WSi₂(112)", "about": "Nb in place of W, from the face inwards. That bears on whether it gathers at the face of a growing film of WSi2, or is buried in it. The face was cut from the crystal with a = 3.23, c = 7.86 Å, with Si outermost. Its outer atoms shift off their symmetric places, in patterns that lie within 0.02 eV a cell of one another.", "method": "Plane-wave PAW DFT in VASP 6.6.1, with its usual datasets at 450 eV. rev-vdW-DF2 made the structures, from the proposals of the learned potential PET-MAD. RPBE, BEEF-vdW and r²SCAN+rVV10 are single points on those, with all lengths scaled to each one's own lattice. The face is an ideal one, in a small cell with no other defect, and energies are electronic unless they say otherwise. The slab is W20Si48, 10.4 Å thick with its lowest 20 atoms held, in a cell of 0.83 nm² by 24 Å. Its k-mesh is 3×2 shifted for structures and 4×4 shifted for energies, which are extrapolated from a Gaussian smearing of 0.2 eV, and have a dipole correction. The slab's runs have no spin, and each state was tested for a magnet from one start in rev-vdW-DF2. Against rev-vdW-DF2's, lengths are +0.5% in RPBE, +0.0% in BEEF-vdW, -0.6% in r²SCAN+rVV10. The guest is counted from solid Nb, and the atom that it replaces from solid W, which needn't be in equilibrium with this compound.", "search": "One W atom was replaced in each of 3 of its planes. At each site, PET-MAD relaxed 32 starts up to 1.5 Å off the site, and DFT the lowest one or two that stayed within 2.4 Å of it and left the other atoms on theirs. Any structure in which whole planes of the film had slid was set aside, even if lower, since these values are for the unfaulted film. The guest may be lower between the atoms, on top of the face, or where a neighbour has filled the site, none of which is sought here, and nor is any barrier.", "known_errors": ["Our check against measurements, mostly quoted ones, had only lone atoms in pure metals, with no halogen and only two on a lattice site. It added the interstitials' zero-point energies. For the deepest H's energy against the enthalpy of solution in the bulk, in 14 cases (H), rev-vdW-DF2 was off by a mean 0.11 eV (24% of their mean size), and by 21% in the changes between them, which met our mark. The first figure is 42% in RPBE, 52% in BEEF-vdW and 23% in r²SCAN+rVV10. For the face's state against the deepest, beside the enthalpy of segregation, in 15 cases (C, S, Si and H), rev-vdW-DF2 was off by a mean 0.29 eV (23% of their mean size), and by 56% in the changes between them, which missed our mark. The first figure is 25% in RPBE, 25% in BEEF-vdW and 30% in r²SCAN+rVV10. Those on a lattice site were off by 0.70 eV (50%) and 0.75 eV (79%), against measurements that we had marked beforehand as weak.", "In random samples, the differences between a case's states and tops moved by a mean 0.01 eV (1% of their mean size) and at most 0.10 eV, in 174 cases, with two more k-points each way in rev-vdW-DF2. Lone atoms' formation energies then moved by a mean 0.01 eV (1% of their mean size) and at most 0.14 eV, in 171 cases. The Bader charges' grid wasn't tested.", "Our DFT code, a second code with its own datasets, differed on the energies between states and tops by a mean 0.02 eV (1% of their mean size) and at most 0.14 eV, in 122 cases, and in r²SCAN+rVV10 by a mean 0.02 eV (1% of their mean size) and at most 0.15 eV, in 122 cases. It didn't repeat the formation energies.", "On lattice sites, a larger slab moved those differences in rev-vdW-DF2 by a mean 0.11 eV (13% of their mean size) and at most 0.53 eV, in 18 cases, and the formation energies by a mean 0.09 eV (5% of their mean size) and at most 0.59 eV, in 20 cases.", "Between the atoms, a larger slab moved those differences in rev-vdW-DF2 by a mean 0.08 eV (4% of their mean size) and at most 0.37 eV, in 9 cases, and the formation energies by a mean 0.05 eV (4% of their mean size) and at most 0.20 eV, in 9 cases.", "With three times the starts, on the same potential, 1 of 119 states and 1 of 15 tops were new or over 0.05 eV lower."], "sites": [{"site_under_the_outermost_atoms_Å": 1.2, "the_guest_lies": "in the site", "formation_energy_eV": {"rev-vdW-DF2": -0.55, "RPBE": -0.54, "BEEF-vdW": -0.53, "r²SCAN+rVV10": -0.58, "range": "0.05 eV, 9% of their mean size", "signs": "agree"}, "energy_over_that_at_5.1_Å_eV": {"rev-vdW-DF2": -0.21, "RPBE": -0.22, "BEEF-vdW": -0.22, "r²SCAN+rVV10": -0.28, "range": "0.07 eV, 30% of their mean size", "signs": "agree"}, "in_rev-vdW-DF2": {"move_off_the_site_Å": 0.12, "height_over_the_clean_face's_outermost_atoms_Å": -1.09, "nearest_neighbours_Å": {"Si": [2.57, 2.61, 2.62, 2.63, 2.65, 2.65, 2.65, 2.65, 2.69], "W": [3.25, 3.25]}, "bader_charge_e": 0.76, "largest_move_of_a_film_atom_Å": 0.19, "it_and_its_neighbours_Å": "Nb 0.00 0.00 -1.09; Si -0.21 2.30 0.02; Si -0.11 -2.38 0.00; Si 2.31 -1.09 -0.49; Si 2.27 1.21 -1.61; Si -2.34 -1.09 -0.50; Si 0.00 -2.24 -2.51; Si -2.30 1.22 -1.60; Si -0.01 0.04 -3.74; Si 0.00 2.30 -2.50; W 2.28 -1.09 -3.13; W -2.29 -1.09 -3.14"}}, {"site_under_the_outermost_atoms_Å": 3.1, "the_guest_lies": "in the site", "formation_energy_eV": {"rev-vdW-DF2": -0.37, "RPBE": -0.35, "BEEF-vdW": -0.34, "r²SCAN+rVV10": -0.37, "range": "0.03 eV, 8% of their mean size", "signs": "agree"}, "energy_over_that_at_5.1_Å_eV": {"rev-vdW-DF2": -0.04, "RPBE": -0.03, "BEEF-vdW": -0.03, "r²SCAN+rVV10": -0.07, "range": "0.04 eV, of values near zero", "signs": "too near zero to tell"}, "in_rev-vdW-DF2": {"move_off_the_site_Å": 0.05, "height_over_the_clean_face's_outermost_atoms_Å": -3.09, "nearest_neighbours_Å": {"Si": [2.64, 2.64, 2.64, 2.64, 2.64, 2.65, 2.67, 2.67, 2.69, 2.75], "W": [3.17, 3.17, 3.25, 3.26]}, "bader_charge_e": 0.72, "largest_move_of_a_film_atom_Å": 0.31, "it_and_its_neighbours_Å": "Nb 0.00 0.00 -3.09; Si -2.30 -1.16 -2.51; Si 0.00 2.28 -4.41; Si 0.00 -2.28 -4.42; Si -2.29 1.13 -3.76; Si 2.29 1.13 -3.76; Si 2.31 -1.16 -2.53; Si -0.05 0.05 -0.42; Si 0.00 -0.01 -5.76; Si -0.02 -2.27 -1.64; Si -0.01 2.31 -1.60; W -2.29 1.10 -1.19; W 2.30 1.10 -1.19; W 2.28 -1.14 -5.11; W -2.28 -1.14 -5.11"}}, {"site_under_the_outermost_atoms_Å": 5.1, "the_guest_lies": "in the site", "formation_energy_eV": {"rev-vdW-DF2": -0.33, "RPBE": -0.32, "BEEF-vdW": -0.3, "r²SCAN+rVV10": -0.3, "range": "0.03 eV, 10% of their mean size", "signs": "agree"}, "in_rev-vdW-DF2": {"move_off_the_site_Å": 0.01, "height_over_the_clean_face's_outermost_atoms_Å": -5.1, "nearest_neighbours_Å": {"Si": [2.6, 2.63, 2.64, 2.64, 2.65, 2.65, 2.65, 2.65, 2.65, 2.65], "W": [3.22, 3.22, 3.23, 3.23]}, "bader_charge_e": 0.72, "largest_move_of_a_film_atom_Å": 0.18, "it_and_its_neighbours_Å": "Nb 0.00 0.00 -5.10; Si 0.01 -0.01 -2.50; Si 0.00 0.00 -7.73; Si -2.29 1.14 -5.76; Si 2.29 1.14 -5.76; Si -2.29 -1.13 -4.40; Si 2.29 -1.13 -4.40; Si 0.00 -2.28 -3.75; Si 0.00 2.28 -3.75; Si 0.00 -2.28 -6.46; Si 0.00 2.28 -6.45; W 2.29 -1.13 -7.06; W -2.29 -1.13 -7.06; W -2.28 1.14 -3.12; W 2.29 1.14 -3.12"}}], "run_times": ["rev-vdW-DF2 single points on a crystal at several volumes in VASP, 3 runs (1 to 3 atoms): 327 to 403 s each on 16 vCPUs (AMD EPYC, Intel Xeon).", "RPBE single points on a crystal at several volumes in VASP, 3 runs (1 to 3 atoms): 21 to 76 s each on 16 vCPUs (AMD EPYC, Intel Xeon).", "BEEF-vdW single points on a crystal at several volumes in VASP, 3 runs (1 to 3 atoms): 228 to 552 s each on 16 vCPUs (AMD EPYC, Intel Xeon).", "r²SCAN+rVV10 single points on a crystal at several volumes in VASP, 3 runs (1 to 3 atoms): 94 to 250 s each on 16 vCPUs (AMD EPYC).", "a search with the learned potential PET-MAD, 4 runs (68 atoms): 51 to 108 s each on 16 vCPUs (AMD EPYC, Intel Xeon).", "rev-vdW-DF2 relaxation of a slab in VASP, with the learned potential PET-MAD choosing the steps, 5 runs (68 atoms): 589 to 950 s each on 16 vCPUs (AMD EPYC, Intel Xeon).", "rev-vdW-DF2 single point on a slab in VASP, with Bader's charges by critic2, 4 runs (68 atoms): 499 to 683 s each on 16 vCPUs (AMD EPYC, Intel Xeon).", "RPBE, BEEF-vdW and r²SCAN+rVV10 single points on a slab in VASP, 4 runs (68 atoms): 2,543 to 3,574 s each on 16 vCPUs (AMD EPYC, Intel Xeon).", "rev-vdW-DF2 test for spin in VASP, 4 runs (68 atoms): 1,015 to 1,360 s each on 16 vCPUs (AMD EPYC, Intel Xeon)."]}